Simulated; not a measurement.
{"formula": "Ta2Ru3Sn2", "space_group": "R3m", "property": "band gap under pressure", "method": {"name": "r²SCAN, from cells of slightly less and more volume with the shape and atoms relaxed, at 0 K", "program": "dft", "known_error": "In our tests of r²SCAN on nine mostly stiff crystals without moments, the gap's dE/d ln V was on average 1.0 eV from the measured one and its dE/dP 7 meV per GPa, though a soft crystal's error per GPa can be many times that."}, "notes": ["The slopes leave out spin–orbit coupling, which can change them.", "The remaining notes are on the crystal's structure and ground state.", "In an intermetallic compound, boride, carbide or silicide of a transition metal, the gap in r²SCAN can be too wide as well as too narrow."], "caution": "Some of these results are doubtful; see the notes after them.", "values": {"gap_slope_with_pressure_meV_per_GPa": -2.3, "gap_slope_with_log_volume_eV": 0.49, "least_direct_gap_slope_with_log_volume_eV": -1.5, "hydrostatic_bulk_modulus_GPa": 215}, "structure": {"cell": {"a": 4.431, "c": 21.524}, "sites": [["Ta", "3a", 0, 0, 0], ["Ta", "3a", 0, 0, 0.4939], ["Ru", "3a", 0, 0, 0.1239], ["Ru", "3a", 0, 0, 0.6198], ["Ru", "3a", 0, 0, 0.8724], ["Sn", "3a", 0, 0, 0.254], ["Sn", "3a", 0, 0, 0.743]], "relaxed_in": "r²SCAN", "starting_structure": "a calculated one from the Open Quantum Materials Database"}, "ground_state": {"method": "r²SCAN", "program": "dft", "energy_above_hull_meV_per_atom": 0, "band_gap_eV": 0.49, "band_gap_with_spin_orbit_eV": 0.46, "magnetic_order": "none"}, "notes_on_the_results": {"notes": ["With 2% less and more volume (steps of 0.02 in ln V), and the shape and atoms relaxed, the pressure changes by +4.49 and −4.10 GPa, which is a bulk modulus of 215 GPa. Each 1% of volume changes a by 0.32% and c by 0.36%.", "The r²SCAN gap changes by −11 meV when squeezed and by +9 meV when stretched, so dE/d ln V is 0.49 eV and dE/dP is −2.3 meV per GPa.", "The least direct gap changes by +30 meV when squeezed and by −30 meV when stretched, so its dE/d ln V is −1.50 eV and its dE/dP is 7.0 meV per GPa.", "A slope of under 1 eV in the volume is within the method's error, so even its sign is unsure."]}, "run_times": {"this_property": ["r²SCAN relaxation in a fixed cell, 5 runs (7 atoms, 338 k-points): from 14 s (1 step) to 45 s (6 steps) on 4 vCPUs (AMD EPYC), summing to 2.6 min.", "r²SCAN single point with band energies, 3 runs (7 atoms, 196 k-points, bands at 40 k-points): 14 to 19 s each on 4 vCPUs (AMD EPYC), summing to 50 s.", "Together these used 14 vCPU-minutes."]}}